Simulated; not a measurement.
{"formula": "MgAuF6", "space_group": "R-3", "property": "Bader charges", "method": {"name": "r²SCAN, with Bader's analysis of the density", "program": "our DFT code", "known_error": "In our tests on over 100 crystals, our DFT code's and VASP's mean charges of an element differed by 0.01 e in the median, and by about 0.3 e at most, in perchlorates, where our DFT code's match a calculation with all the electrons."}, "notes": ["Sites are numbered by element in the order of the structure's list, and are given only where an element's atoms differ by 0.05 e or more.", "A range is over the atoms of one site, which the magnetic order or its distortion makes unlike.", "A Bader charge is not an oxidation state: in a salt it's usually smaller, and in an alloy it also counts how the atoms share the space.", "Our own script averages the atoms' charges, and gives any maximum of the density on a bond between two like atoms of a non-metal or metalloid to those atoms.", "The values leave out spin–orbit coupling.", "The remaining notes are on the crystal's structure and ground state.", "r²SCAN can choose the wrong magnetic order, or give one to a crystal that really has none."], "caution": "The crystal's structure or ground state is in some doubt; see the notes after the results.", "values": {"mean_charges_e": {"Mg": 1.8, "Au": 1.96, "F": -0.63}, "charges_of_unlike_sites_e": {"F": {"from": -0.68, "to": -0.6}}, "mean_basin_volumes_Å3": {"Mg": 4.6, "Au": 12.9, "F": 14.0}}, "structure": {"cell": {"a": 5.019, "c": 13.962}, "sites": [["Mg", "3a", 0, 0, 0], ["Au", "3b", 0, 0, 0.5], ["F", "18f", 0.0001, 0.3526, 0.7492]], "relaxed_in": "r²SCAN", "starting_structure": "a calculated one from the Alexandria database"}, "ground_state": {"method": "r²SCAN", "program": "our DFT code", "energy_above_hull_meV_per_atom": 66, "magnetic_order": "ferromagnetic", "kind_of_order_is_decided_in_this_method": false}, "notes_on_the_results": {"notes": ["The remaining notes are on the crystal's structure and ground state.", "The magnetic order is undecided, since the lowest states are too close to rank with confidence.", "A distortion to a lower symmetry strains the crystal by up to 2.7% and shifts atoms by up to 0.08 Å, which is averaged out in the structure that is given.", "Without a U, the gap in r²SCAN of a compound with moments on an open d shell can be several times too narrow."]}, "run_times": {"this_property": ["Our DFT code, r²SCAN single point with Bader charges (8 atoms, 448 k-points, spin-polarised): 24 s on 16 vCPUs (AMD EPYC)."]}}